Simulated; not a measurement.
{"formula": "Pb2FePaO8", "space_group": "Cmmm", "property": "orbital make-up of the electronic states", "method": {"name": "r²SCAN, with Löwdin's projections of the states", "program": "our DFT code", "known_error": "In our tests on 61 crystals, our DFT code and VASP agreed within 0.05 eV on a centre and 1 point on a share nine times in ten, but another choice of orbitals often changes a share by 10 to 60% of itself, and typically moves a centre by 0.1 eV, or by 0.3 for an early metal's d and 0.7 for a metal's p."}, "notes": ["Our DFT code projects the states on free atoms' orbitals, made orthogonal by Löwdin's method, and our own script averages over energy, so counts and shares are approximate.", "A shell's centre is the mean energy of the middle 80% of its filled states, over all its element's atoms, and its marks are the means around their 10% and 90% points. Its count includes its share of the bonds, so a formally empty shell has one too.", "What a shell has below the lowest energy that is counted, as in the 2s bands of N, O and F, is left out, so its count can be short.", "Energies are from the valence-band top, and states are counted down to −12 eV, or −17 for Pb 6s. A shell may have gaps between its marks, so its centre is a mean and needn't be a level. Weight in a distant band can pull a mark far out, and the centre too.", "In reality the 5f states of Pa are much changed by spin–orbit coupling and by correlation, which are left out, so their figures are only a rough guide.", "The shares of the highest filled and the lowest empty state are means over any states that are degenerate with them. Those within 0.3 eV can differ, since a flatter band nearby can outweigh that state.", "The rest of the states lies in shells that aren't named, such as most elements' outer s, or in no orbital, as between the atoms. Most metals' empty p shells aren't projected on, so their neighbours' counts and shares take in part of that weight.", "The d shell of Pa is wide enough to take in part of the neighbours' states, so its weight in the filled states can be too high.", "These states are calculated without spin–orbit coupling, which would split Pb 6p.", "The remaining notes are on the crystal's structure and ground state.", "Few compounds of Pa have been made, so a missing competing phase is likelier than usual.", "r²SCAN can choose the wrong magnetic order, or give one to a crystal that really has none."], "caution": "The crystal's structure or ground state is in some doubt; see the notes after the results.", "structure": {"cell": {"a": 6.982, "b": 7.042, "c": 6.624}, "sites": [["Pb", "4k", 0, 0, 0.237], ["Fe", "2b", 0.5, 0, 0], ["Pa", "2c", 0.5, 0, 0.5], ["O", "4i", 0, 0.2109, 0], ["O", "4j", 0, 0.1898, 0.5], ["O", "8o", 0.3134, 0, 0.2385]], "relaxed_in": "r²SCAN", "starting_structure": "a calculated one from the Alexandria database"}, "values": {"filled_shells": {"Pb 6s": {"electrons_per_atom": 0.9, "centre_eV": -7.5, "lower_mark_eV": -9.1, "upper_mark_eV": -5.0}, "Pb 6p": {"electrons_per_atom": 0.9, "centre_eV": -3.92, "lower_mark_eV": -5.4, "upper_mark_eV": -2.0}, "Fe 3d": {"electrons_per_atom": 5.7, "centre_eV": -4.16, "lower_mark_eV": -5.5, "upper_mark_eV": -1.1}, "Pa 6d": {"electrons_per_atom": 1.5, "centre_eV": -3.65, "lower_mark_eV": -5.9, "upper_mark_eV": -1.9}, "Pa 5f": {"electrons_per_atom": 1.5, "centre_eV": -2.24, "lower_mark_eV": -4.3, "upper_mark_eV": -1.0}, "O 2p": {"electrons_per_atom": 4.8, "centre_eV": -2.58, "lower_mark_eV": -5.3, "upper_mark_eV": -0.9}}, "shares_within_0.3_eV_of_the_valence_band_top_percent": {"O 2p": 68, "Fe 3d": 24, "Pa 5f": 2, "Pb 6p": 1, "Pa 6d": 1, "the rest": 5}, "shares_within_0.3_eV_of_the_conduction_band_bottom_percent": {"O 2p": 28, "Pb 6s": 26, "Fe 3d": 23, "Pa 5f": 4, "Pa 6d": 2, "Pb 6p": 1, "the rest": 16}, "shares_of_the_highest_filled_state_percent": {"O 2p": 72, "Fe 3d": 22, "Pa 5f": 1, "the rest": 4}, "shares_of_the_lowest_empty_state_percent": {"O 2p": 29, "Pb 6s": 26, "Fe 3d": 18, "Pa 5f": 2, "Pa 6d": 2, "the rest": 22}}, "ground_state": {"method": "r²SCAN", "program": "our DFT code", "energy_above_hull_meV_per_atom": 81, "magnetic_order": "antiferromagnetic"}, "notes_on_the_results": {"notes": ["The remaining notes are on the crystal's structure and ground state.", "Without a U, the gap in r²SCAN of a compound with moments on an open d shell can be several times too narrow."]}, "run_times": {"this_property": ["Our DFT code, r²SCAN single point with density of states (24 atoms, 96 k-points, 539-point k-mesh for the density of states, spin-polarised): 82 s on 16 vCPUs (Intel Xeon)."]}}